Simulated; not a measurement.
{"formula": "NiPdPuO6", "space_group": "P-31c", "property": "refractive index and optical absorption", "method": {"name": "r²SCAN+U by independent particles, moved to HSE06's gap, without excitons, local fields, phonons or spin–orbit coupling", "program": "dft", "known_error": "In our test on PbTe, whose gap spin–orbit coupling nearly closes, this method falsely made it a solar cell of 28% efficiency."}, "notes": ["Spin–orbit coupling, which is left out, splits a partly filled f shell, and may change the gap and this spectrum markedly.", "HSE06 can hold up moments and open a false gap in a compound that is really a metal, as many with one d electron or a mixed valence are.", "The onsets share the error of HSE06's gap. We have no test on such magnets, and in our tests on four magnetic dioxides of actinides HSE06 missed the measured gap by 0.3 eV on average.", "Coordinates of k are in the reciprocal axes of the conventional cell.", "The remaining notes are on the crystal's structure and ground state.", "A partly filled 5f shell has several states in r²SCAN, and a calculation can end in one that is up to 0.1 eV per atom above the lowest, with another gap and another ranking of the magnetic orders.", "r²SCAN puts the filled 5f levels of plutonium too high and the empty ones too low, so the real gap may be much wider than r²SCAN's, as it was by 1.5 to 2 eV in our tests of three dioxides.", "With spin–orbit coupling a gap in r²SCAN+U is usually too narrow, so it needn't be nearer the real one than the gap without.", "r²SCAN+U can choose the wrong magnetic order, or give one to a crystal that really has none."], "caution": "Some of these results are doubtful; see the notes after them.", "structure": {"cell": {"a": 5.176, "c": 8.914}, "sites": [["Ni", "2b", 0, 0, 0], ["Pd", "2c", "1/3", "2/3", 0.25], ["Pu", "2d", "2/3", "1/3", 0.25], ["O", "12i", -0.0085, 0.3324, 0.6271]], "relaxed_in": "r²SCAN+U (U = 2.4 eV on Ni)", "starting_structure": "a calculated one from the Alexandria database"}, "values": {"refractive_index_at_long_wavelengths": 2.78, "electronic_permittivity": 7.72, "refractive_index_at_589_nm": 3.83, "refractive_index_at_589_nm_by_polarisation": {"across c": 4.25, "along c": 2.78}, "birefringence_at_long_wavelengths": 0.426, "birefringence_at_589_nm": 1.471, "abbe_number": null, "onset_of_direct_absorption_at_1_per_μm_eV": 2.12, "onset_above_band_gap_eV": 0.13, "onset_of_direct_absorption_at_10_per_μm_eV": 2.13, "direct_absorption_at_589_nm_per_μm": 0, "efficiency_of_an_ideal_solar_cell_0.5_μm_thick_by_direct_absorption_percent": 18.1}, "ground_state": {"method": "r²SCAN+U", "program": "dft", "energy_above_hull_meV_per_atom": 97, "magnetic_order": "ferromagnetic"}, "notes_on_the_results": {"notes": ["Spin–orbit coupling takes much of r²SCAN+U's gap, so this spectrum, which lacks it, may be far from the real one.", "Every transition is moved up by 1.40 eV, which makes the least direct gap 2.12 eV, as in HSE06. The band gap in HSE06 is 1.99 eV, and without phonons nothing is absorbed between the two.", "The transition across r²SCAN+U's least direct gap, at a point near k = (0.28, 0.28, 0.39), is weak: its Kane energy 2|p|²/m is 0.05 eV, as a mean over polarisations (0.07 across c and 0.00 along c). The first transition at that point whose mean Kane energy is 1 eV or more lies 2.44 eV higher. But absorption is strong just above that gap, so the transition across the least direct gap doesn't describe the edge.", "The polarisations' onsets lie close together: their spread, from where one reaches 1 per μm to where all do, is 0.05 eV.", "Up to 9 eV, the mean ε₂, smoothed by 0.1 eV, has peaks of 5.0 at 2.2 eV, 8.1 at 3.8 eV, 10 at 4.9 eV and 9.0 at 6.3 eV.", "The mean index doesn't rise from 656 nm to 486, where it is 3.16 and 3.12, so it has no Abbe number.", "Sunlight (AM1.5G) offers 14.9 mA/cm² above the band gap of 1.99 eV, of which a film 500 nm thick on a mirror, with no reflection at its front, absorbs 11.7 by direct transitions. With only the radiative loss of a perfect absorber with that gap, a film's efficiency would be 18.1%. That is as uncertain as the absorption near the edge.", "The shift exceeds the gap that it corrects, so the strength of the absorption near the edge is uncertain. Where that absorption is strong, the index is uncertain too, even at long wavelengths. In a magnet one shift for all transitions is crude, and those within an ion's own shell, which colour many such crystals, are missing. With Pu, spin–orbit coupling could lower the edge by anything from almost nothing to about 1.2 eV, and no value from this spectrum is corrected for that. If p, d or f levels of Pu form a band edge, spin–orbit coupling mixes them, which can brighten a weak or forbidden transition, though not one that parity forbids. r²SCAN+U misplaces the f levels of Pu, so the transitions from or to them are unreliable.", "The remaining notes are on the crystal's structure and ground state.", "The ground state's moments on plutonium are the spins alone, without the orbital moments that spin–orbit coupling brings. The real moments on plutonium, and their order, may be quite different, or they may vanish."]}, "run_times": {"this_property": ["HSE06 single point with band energies, 2 runs (18 atoms, 48 k-points, bands at 4 k-points, spin-polarised): 4.3 to 12 min each on 16 vCPUs (Intel Xeon).", "PBEsol+U single point, 2 runs (18 atoms, 18 k-points, spin-polarised): 24 to 27 s each on 4 vCPUs (Intel Xeon).", "PBEsol+U search for the lowest filling of the orbitals (18 atoms, 18 k-points, spin-polarised, light settings): 10 min on 4 vCPUs (Intel Xeon).", "r²SCAN+U single point with independent-particle optics, 2 runs (18 atoms, 600 k-points, spin-polarised): 1.9 min (1 k-point for the optics, 67 empty bands) and 5.9 min (92 empty bands, k·p interpolation between the k-points) on 16 vCPUs.", "Together these used 7.1 vCPU-hours."]}}